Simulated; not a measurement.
{"reaction": "[MoO₂(OH)₂(H₂O)] + C₇H₆O₃ ⇌ [MoO₂(C₇H₅O₃)(OH)(H₂O)] + H₂O", "what": "Exchange of hydroxide, oxide or water for C₇H₆O₃, to give Mo(VI) with 1 × salicylate, at a net charge of 0", "ligand": {"name": "salicylate", "as_a_neutral_molecule": "C₇H₆O₃", "SMILES_without_its_movable_protons,_and_with_its_donors_numbered": "[O-:1]c1ccccc1C([O-:2])=[O:3]"}, "about": "An equilibrium in water at 25 °C and infinite dilution, of the sort that decides what wet etches, cleans and polishes dissolve and keep in solution. A complex here has one central atom, and is given in its lowest form found, with whatever number of bound waters that has. Ions and ligands are crossed to fill series, so many of these species would really precipitate, polymerise or react further, or form too slowly to be seen, and none of that is considered.", "series": ["Exchange of hydroxide, oxide or water for C₇H₆O₃, to give M(VI) with 1 × salicylate, at a net charge of 0", "Exchange of hydroxide, oxide or water for L, with a charge of 0, to give Mo(VI) with 1 × L, at a net charge of 0", "Exchange of hydroxide, oxide or water for C₇H₆O₃, to give Mo(VI) with n × salicylate, at a net charge of 0", "Exchange of hydroxide, oxide or water for C₇H₆O₃, to give Mo(VI) with 1 × salicylate, at a net charge of q"], "method": {"solvent": "There are two models of the water, both inside a continuum. The fuller one gives each solute 12 explicit outer waters, beyond any that are bound to its centre. The other has no outer waters. The continuum has no hydrogen bonds, and hydrates small or highly charged ions too weakly, so without outer waters a reaction that neutralises charge is often too favourable by many powers of ten.", "structures": "The learned potential OrbMol-v2, with a cheap continuum and corrections from DFT, searched the number of bound waters, the donors, the protons' places, the shape and the conformation. The lowest forms were then relaxed in B3LYP-D4 by PySCF, in C-PCM water with SMD's radii, with def2-SVP on H to F, def2-TZVP on heavier atoms (less the main groups' f functions), and diffuse functions on N, chalcogens and halogens. They were ranked by their free energy in ωB97M-V, the main method, less 8 kJ/mol for each bound water, which is our estimate of its gain from outer waters. The lowest was given outer waters, as were any close second and any likely form with one or two more bound waters, which may last only among outer ones. The lowest of those was then taken, by that method and the potential's vibrations, or by DFT's own where those were in doubt. It's used in every method. The model with no outer waters uses the form from which that cluster was begun, which needn't be its own lowest. Except under its clusters, a species is described below as it is with no outer waters.", "outer_waters": "The learned potential searched about 250 arrangements of the outer waters on that form, and B3LYP-D4 relaxed the whole of the likeliest cluster in which the solute keeps its protons and ligands. Its vibrations are from one-sided differences of DFT's forces, less the potential's estimate of their anharmonic error. A solute X has the chemical potential of X(H₂O)₁₂, less that of (H₂O)₁₂ at a twelfth of the liquid's concentration. One minimum so stands for the liquid's many arrangements. Bound waters may come off as it relaxes, which leaves more than 12 outer ones, and those further ones are subtracted at water's own chemical potential. The solute's conformation isn't searched again among the waters, so it may keep an inner hydrogen bond that they would really open. A free ligand, or an ion with only water's ligands, usually has the mean of two or three independent searches. Any CCSD(T) value with outer waters is ωB97M-V's, plus what CCSD(T) changes in the reaction without them, in which each proton is for this counted as H₃O⁺ less H₂O. There is none if a species has another form among the waters.", "free_energies": "All methods share the terms for nuclear motion: a rigid rotor with B3LYP-D4's unscaled harmonic vibrations, from differences of its forces, with Grimme's free-rotor entropy for modes under about 100 cm⁻¹. Small imaginary wavenumbers, which waters' nearly free turns often give, count as real. The terms include the spin's multiplicity and the symmetry number, which for a complex and its clusters is that of its donors on the nearest ideal polyhedron, halved if it's chiral and its ligand isn't. A linear complex has the whole molecule's, if that is larger. Other forms, conformers and orbital degeneracy aren't counted. Solutes are at 1 mol/L, and water is the pure liquid.", "stand_ins": "So it searched again, with a closed-shell element standing in for the centre, for the outer waters of [MoO₂(OH)₂(H₂O)], and for the outer waters of [MoO₂(C₇H₅O₃)(OH)(H₂O)]. DFT relaxed both results with the real element, and the second was taken if it was clearly lower or a new form.", "energies": "Final energies are single points by PySCF, in the def2-TZVPD basis with density fitting, in SMD's continuum of water at 25 °C, with SMD18's radii for Br and I and at least 2 Å for each metal. Elements past Kr have def2's scalar-relativistic core potentials, and there is no other relativity, no spin–orbit coupling and no counterpoise correction. The second continuum is C-PCM, with 1.2 times the van der Waals radii (1.32 Å for H, and at least 2.4 Å for metals) and no surface tensions. The values in a vacuum are on the same structures. There most ions with two or more negative charges don't bind their last electrons, which only the basis holds in. CCSD(T) is a composite estimate of its basis limit in a vacuum, with ωB97M-V's solvation energy added: Hartree–Fock in quadruple zeta, MP2's correlation extrapolated from triple and quadruple zeta (both by PySCF), and Psi4's DLPNO-CCSD(T) less its local MP2 in triple zeta, with its normal cut-offs, but for a tight one on pairs and looser ones on triples. The bases are jun-cc-pV(n+d)Z for H, B to F and Al to Cl, cc-pwCVnZ for the d block, and aug-cc-pwCVnZ less its highest diffuse shell for the heavier p block, with core potentials from Cu on. The d block's outer cores and the heavier p block's d shells are correlated, and other cores are frozen. On 14 small reactions of ours, the local approximation was 0.014 eV (0.6% of their mean size) from canonical CCSD(T) on average, and at most 0.04 eV (3%), and bound every complex a little too weakly. The local approximation can err more for a metal's oxo ions than for other species. On seven such reactions it was within 0.04 eV of canonical CCSD(T) for four, and off by 1.0, 2.2 and 2.3 powers of ten for the rest, the last being for HMnO₄'s pKa with no outer waters, which it puts at −2.0 against the canonical −4.3 (about 50% off).", "water": "With outer waters, a water molecule's chemical potential is the step from (H₂O)₁₂ to (H₂O)₁₃, by the means of about 16 searches of each. Without them, it's that of one molecule in the continuum, at 55.34 mol/L.", "properties": "Charges, spins and Wiberg's bond orders are of ωB97M-V's orbitals in SMD, in intrinsic atomic orbitals that are built on the free atoms' Hartree–Fock orbitals. The frontier levels are that calculation's too, where the lowest empty one is often a diffuse state, and the dipole is about the centre of mass.", "tests": "Of 464 species that were searched again with twice the starts, 13 came out over 14 kJ/mol lower with outer waters, which is 2.5 powers of ten in a constant, and 13 as much higher. The largest fall was 25 kJ/mol. Of 925 searches of outer waters on ions that had several, 1 ended over 25 kJ/mol above their middle one, or the lower of two. Such a stray is left out, but wouldn't be noticed in a complex with a ligand, which nearly always has only one. In 189 reactions with no outer waters, ωB97M-V/def2-QZVPPD was 2.9 kJ/mol from the main method on average (4.2% of their free energies' mean size). In 189 reactions with no outer waters, ωB97M-V by Psi4 was 0.9 kJ/mol from the main method on average (1.3% of their free energies' mean size).", "runs": "The runs below include those on rival forms, whose warnings needn't apply to the forms that are used."}, "free_energy's_parts_kJ_per_mol": {"ωB97M-V energy in a vacuum": -17.3, "ωB97M-V SMD solvation": -5.7, "B3LYP-D4 nuclear motion, with spin and symmetry": 21.1, "total with no outer waters": -2.0, "ωB97M-V change to the model with outer waters": -33.3, "total with 12 outer waters": -35.3}, "species": [{"species": "[MoO₂(OH)₂(H₂O)]", "spin": "singlet", "coordination_number": 5, "shape": "distorted trigonal bipyramidal", "opposite_each_other": ["H₂O and O"], "bonds_to_the_centre": [{"donor": "O", "B3LYP-D4_lengths_Å": [1.7, 1.703], "ωB97M-V_bond_orders": [1.75, 1.68]}, {"donor": "OH", "B3LYP-D4_lengths_Å": [1.896, 1.897], "ωB97M-V_bond_orders": [0.8, 0.8]}, {"donor": "H₂O", "B3LYP-D4_lengths_Å": [2.483], "ωB97M-V_bond_orders": [0.14]}], "ωB97M-V_charges_e": {"Mo": 1.93, "O, on average": -0.63, "OH, on average": -0.39, "H₂O": 0.1}, "most_positive_proton": {"on": "O", "ωB97M-V_charge_e": 0.43, "B3LYP-D4_bond_length_Å": 0.971}, "ωB97M-V_levels_eV": {"highest filled": -11.196, "lowest empty": 0.038}, "ωB97M-V_dipole_D": 10.47, "ωB97M-V_SMD_solvation_energy_kJ_per_mol": -120.3, "CCSD_T1_diagnostic": 0.0241, "B3LYP-D4_zero_point_energy_kJ_per_mol": 149.5, "symmetry_number": 1, "searched": {"relaxations by the learned potential": 264, "constitutions ranked by DFT": 19, "forms that DFT began to relax": 7}, "other_forms": [{"form": "[MoO₂(OH)₂]", "spin": "singlet", "shape": "tetrahedral", "donors": {"O": 2, "OH": 2}}, {"form": "[MoO₂(OH)₂(H₂O)₂]", "spin": "singlet", "shape": "octahedral", "donors": {"O": 2, "OH": 2, "H₂O": 2}}], "forms_compared_with_outer_waters": {"about": "Each is from its own search, and as DFT left it. Their free energies are by ωB97M-V and the learned potential's vibrations, and are unsure by about 10 kJ/mol. ", "forms": [{"form": "[MoO₂(OH)₂(H₂O)]", "spin": "singlet", "shape": "trigonal bipyramidal", "donors": {"O": 2, "OH": 2, "H₂O": 1}, "free_energy_kJ_per_mol": 0}, {"form": "[MoO₂(OH)₂(H₂O)₂]", "spin": "singlet", "shape": "octahedral", "donors": {"O": 2, "OH": 2, "H₂O": 2}, "free_energy_kJ_per_mol": 9}]}, "its_clusters_with_outer_waters": [{"hydrogen_bonds_given_to_the_outer_waters": 4, "hydrogen_bonds_taken_from_them": 5, "ωB97M-V_charge_on_them_e": 0.09, "B3LYP-D4_bonds_to_the_centre_Å": {"O": [1.704, 1.709], "OH": [1.871, 1.904], "H₂O": [2.471]}, "ωB97M-V_chemical_potential_less_that_with_no_outer_waters_kJ_per_mol": 11.8}, {"hydrogen_bonds_given_to_the_outer_waters": 4, "hydrogen_bonds_taken_from_them": 5, "ωB97M-V_charge_on_them_e": 0.13, "B3LYP-D4_bonds_to_the_centre_Å": {"O": [1.706, 1.715], "OH": [1.875, 1.879], "H₂O": [2.465]}, "ωB97M-V_chemical_potential_less_that_with_no_outer_waters_kJ_per_mol": 10.9}]}, {"species": "C₇H₆O₃", "spin": "singlet", "the_ligands'_movable_protons_are_on": {"phenolic O": 1, "carboxyl O": 1}, "most_positive_proton": {"on": "O", "ωB97M-V_charge_e": 0.435, "B3LYP-D4_bond_length_Å": 0.976}, "ωB97M-V_most_negative_donor's_charge_e": -0.59, "ωB97M-V_levels_eV": {"highest filled": -8.823, "lowest empty": 0.393}, "ωB97M-V_dipole_D": 3.48, "ωB97M-V_SMD_solvation_energy_kJ_per_mol": -26.5, "CCSD_T1_diagnostic": 0.0147, "B3LYP-D4_zero_point_energy_kJ_per_mol": 313.2, "symmetry_number": 1, "searched": {"relaxations by the learned potential": 176, "constitutions ranked by DFT": 2, "forms that DFT began to relax": 3}, "its_clusters_with_outer_waters": [{"hydrogen_bonds_given_to_the_outer_waters": 1, "hydrogen_bonds_taken_from_them": 3, "ωB97M-V_charge_on_them_e": -0.01, "ωB97M-V_chemical_potential_less_that_with_no_outer_waters_kJ_per_mol": 15.4}, {"hydrogen_bonds_given_to_the_outer_waters": 1, "hydrogen_bonds_taken_from_them": 3, "ωB97M-V_charge_on_them_e": 0.0, "ωB97M-V_chemical_potential_less_that_with_no_outer_waters_kJ_per_mol": 11.0}, {"hydrogen_bonds_given_to_the_outer_waters": 1, "hydrogen_bonds_taken_from_them": 4, "ωB97M-V_charge_on_them_e": -0.02, "ωB97M-V_chemical_potential_less_that_with_no_outer_waters_kJ_per_mol": 16.0}]}, {"species": "[MoO₂(C₇H₅O₃)(OH)(H₂O)]", "spin": "singlet", "coordination_number": 6, "shape": "distorted octahedral", "opposite_each_other": ["H₂O and O", "O and carboxyl O of C₇H₅O₃"], "bonds_to_the_centre": [{"donor": "phenolic O of C₇H₅O₃", "B3LYP-D4_lengths_Å": [1.955], "ωB97M-V_bond_orders": [0.61]}, {"donor": "carboxyl O of C₇H₅O₃", "B3LYP-D4_lengths_Å": [2.273], "ωB97M-V_bond_orders": [0.21]}, {"donor": "O", "B3LYP-D4_lengths_Å": [1.705, 1.708], "ωB97M-V_bond_orders": [1.73, 1.71]}, {"donor": "OH", "B3LYP-D4_lengths_Å": [1.916], "ωB97M-V_bond_orders": [0.77]}, {"donor": "H₂O", "B3LYP-D4_lengths_Å": [2.41], "ωB97M-V_bond_orders": [0.16]}], "ωB97M-V_charges_e": {"Mo": 1.87, "C₇H₅O₃": -0.35, "O, on average": -0.62, "OH": -0.4, "H₂O": 0.11}, "the_ligands'_movable_protons_are_on": {"carboxyl O": 1}, "most_positive_proton": {"on": "O", "ωB97M-V_charge_e": 0.441, "B3LYP-D4_bond_length_Å": 0.977}, "ωB97M-V_levels_eV": {"highest filled": -8.825, "lowest empty": -0.125}, "ωB97M-V_dipole_D": 13.95, "ωB97M-V_SMD_solvation_energy_kJ_per_mol": -121.8, "CCSD_T1_diagnostic": 0.0209, "B3LYP-D4_zero_point_energy_kJ_per_mol": 403.7, "symmetry_number": 0.5, "searched": {"relaxations by the learned potential": 220, "constitutions ranked by DFT": 32, "forms that DFT began to relax": 9}, "other_forms": [{"form": "[MoO₂(C₇H₅O₃)(OH)]", "spin": "singlet", "shape": "trigonal bipyramidal", "donors": {"phenolic O of C₇H₅O₃": 1, "carboxyl O of C₇H₅O₃": 1, "O": 2, "OH": 1}, "the_ligands'_movable_protons_are_on": {"carboxyl O": 1}}], "B3LYP-D4_harmonic_wavenumbers_cm⁻¹": "28 54 98 116 127 158 166 185 195 204 220 247 252 279 283 304 323 366 422 424 448 451 525 536 576 602 626 645 661 721 730 782 794 820 898 904 909 969 999 1033 1057 1115 1152 1166 1197 1276 1299 1381 1432 1471 1500 1584 1597 1649 1660 3190 3206 3211 3226 3694 3753 3766 3830", "B3LYP-D4_atoms_Å": "Mo 0.000 0.000 0.000; O 0.182 1.935 -0.205; C 0.788 2.980 0.348; C 0.549 4.247 -0.217; C 1.147 5.381 0.317; C 2.006 5.288 1.426; C 2.256 4.047 1.990; C 1.658 2.877 1.468; C 1.928 1.579 2.072; O 1.449 0.502 1.679; O 2.746 1.584 3.111; H -0.118 4.310 -1.079; H 0.946 6.356 -0.136; H 2.473 6.184 1.840; H 2.920 3.961 2.850; O -0.697 -0.345 -1.518; O 0.800 -1.707 0.341; O -1.301 -0.011 1.106; O 2.113 0.210 -1.140; H 2.863 0.673 3.444; H 1.218 -1.822 1.211; H 2.808 -0.348 -0.754; H 2.493 1.102 -1.179", "its_clusters_with_outer_waters": [{"hydrogen_bonds_given_to_the_outer_waters": 4, "hydrogen_bonds_taken_from_them": 3, "ωB97M-V_charge_on_them_e": 0.24, "B3LYP-D4_bonds_to_the_centre_Å": {"phenolic O of C₇H₅O₃": [1.967], "carboxyl O of C₇H₅O₃": [2.256], "O": [1.709, 1.713], "OH": [1.917], "H₂O": [2.332]}, "ωB97M-V_chemical_potential_less_that_with_no_outer_waters_kJ_per_mol": -16.8}], "the_first_cluster's_B3LYP-D4_atoms_Å": "Mo 0.000 0.000 0.000; O 0.712 1.828 -0.152; C 1.914 2.400 -0.149; C 2.063 3.626 -0.825; C 3.303 4.251 -0.889; C 4.428 3.679 -0.270; C 4.287 2.488 0.429; C 3.039 1.833 0.505; C 2.901 0.597 1.278; O 1.867 -0.105 1.262; O 3.917 0.252 2.019; H 1.188 4.056 -1.315; H 3.400 5.194 -1.432; H 5.401 4.170 -0.330; H 5.146 2.039 0.928; O -1.128 0.051 -1.283; O 0.262 -1.898 0.080; O -0.940 0.248 1.410; O 1.652 -0.288 -1.619; H 3.761 -0.658 2.484; H 0.954 -2.308 0.674; H 2.472 -0.770 -1.297; H 1.981 0.493 -2.141; O 2.015 -3.364 1.472; H 2.469 -3.771 0.698; H 1.379 -4.042 1.814; O 2.542 1.601 -3.305; H 3.270 2.151 -2.979; H 2.939 0.983 -3.964; O 0.595 -3.694 -1.982; H 0.430 -3.020 -1.278; H 0.719 -3.153 -2.794; O 3.838 -1.519 -0.792; H 3.784 -2.475 -1.001; H 4.528 -1.114 -1.359; O -1.758 -5.061 -1.647; H -1.563 -6.006 -1.556; H -0.891 -4.640 -1.872; O 3.570 -2.003 3.173; H 4.410 -2.474 3.284; H 3.020 -2.569 2.563; O 0.030 -5.013 2.351; H -0.685 -4.604 1.797; H 0.086 -5.933 2.053; O 1.099 -1.727 -3.889; H 0.287 -1.408 -4.314; H 1.194 -1.181 -3.069; O 3.274 -0.410 -5.051; H 4.083 -0.907 -4.855; H 2.540 -0.976 -4.717; O 3.077 -4.180 -0.952; H 3.471 -5.032 -1.189; H 2.210 -4.127 -1.428; O -1.787 -3.679 0.789; H -1.163 -2.962 0.541; H -1.869 -4.212 -0.035; O 5.515 0.155 -2.262; H 5.016 0.320 -3.078; H 5.370 0.955 -1.731"}], "run_times": ["a search by a learned potential (OrbMol-v2, with a cheap continuum), with single points by B3LYP-D4 in C-PCM water in PySCF, 3 runs (3 to 16 atoms): 18 to 310 s each on 8 vCPUs (AMD EPYC).", "relaxation of the likeliest forms by B3LYP-D4 in C-PCM water, in PySCF, 3 runs (13 to 16 atoms): 57 to 195 s each on 8 vCPUs (AMD EPYC, Intel Xeon).", "a search by a learned potential (OrbMol-v2, with a cheap continuum), with single points and forces by B3LYP-D4 in C-PCM water in PySCF (16 atoms): 176 s on 8 vCPUs (AMD EPYC).", "relaxation of the likeliest forms by B3LYP-D4 in C-PCM water, in PySCF (3 atoms): 17 s on 4 vCPUs (AMD EPYC).", "vibrations by B3LYP-D4 in C-PCM water, in PySCF, 3 runs (3 to 10 atoms): 5 to 217 s each on 4 vCPUs (AMD EPYC).", "def2-TZVPD single points in PySCF, in four functionals in SMD water, and in ωB97M-V also in C-PCM and a vacuum, 8 runs (3 to 20 atoms): 11 to 1,075 s each on 4 vCPUs (AMD EPYC).", "vibrations by B3LYP-D4 in C-PCM water, in PySCF, 4 runs (13 to 23 atoms): 162 to 889 s each on 16 vCPUs (AMD EPYC, Intel Xeon).", "a search for forms with more bound waters by a learned potential (OrbMol-v2, with a cheap continuum), with single points by B3LYP-D4 in C-PCM water in PySCF, 2 runs (16 to 26 atoms): 39 to 111 s each on 8 vCPUs (AMD EPYC, Intel Xeon).", "a search of outer waters by a learned potential (OrbMol-v2, with a cheap continuum), 8 runs (46 to 59 atoms): 559 to 1,359 s each on 32 vCPUs (AMD EPYC, Intel Xeon).", "relaxation with outer waters by B3LYP-D4 in C-PCM water, in PySCF, 11 runs (46 to 52 atoms): 455 to 1,346 s each on 16 vCPUs (AMD EPYC, Intel Xeon).", "a search of outer waters by a learned potential (OrbMol-v2, with a cheap continuum), with a closed-shell stand-in for the centre, 5 runs (46 to 59 atoms): 725 to 1,594 s each on 32 vCPUs (AMD EPYC, Intel Xeon).", "def2-TZVPD single points in PySCF, in three functionals in SMD water, 7 runs (46 to 52 atoms): 885 to 1,363 s each on 16 vCPUs (AMD EPYC, Intel Xeon).", "vibrations with outer waters by B3LYP-D4 in C-PCM water, in PySCF, 13 runs (46 to 59 atoms): 984 to 3,292 s each on 32 vCPUs (AMD EPYC, Intel Xeon).", "a search by a learned potential (OrbMol-v2, with a cheap continuum), with single points and forces by B3LYP-D4 in C-PCM water in PySCF (29 atoms): 920 s on 16 vCPUs (AMD EPYC).", "relaxation of the likeliest forms by B3LYP-D4 in C-PCM water, in PySCF (26 atoms): 802 s on 16 vCPUs (AMD EPYC).", "def2-TZVPD single points in PySCF, in four functionals in SMD water, and in ωB97M-V also in C-PCM and a vacuum, 2 runs (23 atoms): 670 to 871 s each on 8 vCPUs (AMD EPYC, Intel Xeon).", "relaxation with outer waters by B3LYP-D4 in C-PCM water, in PySCF, 2 runs (59 atoms): 1,104 to 1,175 s each on 32 vCPUs (AMD EPYC).", "def2-TZVPD single points in PySCF, in three functionals in SMD water (59 atoms): 1,865 s on 32 vCPUs (AMD EPYC)."]}